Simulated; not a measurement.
{"film": "amorphous In–Ga–Zn oxide (In:Ga:Zn = 10:1:1)", "defect": "one added H", "method": "Plane-wave PAW DFT in VASP 6.6.1, with the potentials In_d, Ga_d_GW, Zn, O and H, at 450 eV, in a periodic amorphous cell of about 72 metal atoms, made self-consistent at the one k-point (¼, ¼, ¼). Each run begins with a rough one in PBEsol, which in a charged cell gives a BRMIX warning, as it starts from neutral atoms. Every run is a single point at a structure that r²SCAN relaxed in our DFT code, in a cell that a learned potential had quenched. A defect's structure is a minimum from a search about one site. It needn't be the lowest there, nor its charge the stable one. The cell has one defect for about 100 O, and a uniform background cancels any charge. Its O are matched to the perfect film's by the least movement, which also names any vacant site, and a distance from the defect is from the nearest of that site and its H. r²SCAN and LAK are meta-GGAs, and HSE06 is a screened hybrid. A quadrupole coupling, as NMR sees it, is C_Q = eQV_zz/h, where V_zz is the largest principal value in size of the electric field gradient at the nucleus, with the atoms at rest and no spin. η is that tensor's asymmetry, from 0 to 1, and near 1 the sign of C_Q means little. Q is 2.85783 for ²H, −25.58 for ¹⁷O, 772 for ¹¹⁵In, 107 for ⁷¹Ga and 122 for ⁶⁷Zn, in mb (Pyykkö, Mol. Phys. 116, 1328, 2018), the last good to 8%. The cores are frozen, so their polarisation is left out. The atoms described are any H, any hydroxyl's O, the nearest metal to any H on metal and, where electrons are trapped, the nearby metal or pair of metals whose spheres gain most s electrons in r²SCAN. Beside an H, those must also match the metals that hold the electrons in our DFT code. If that leaves no O or no metal, the most changed one is added, which is that within 4 Å whose 1s level the defect moves most, up or down. In, Ga and Zn count as bonded to O within 2.65, 2.35 and 2.5 Å, and to H within 2.45, 2.2 and 2.25, and H to O within 1.3.", "film's_making": "The film is modelled by 7 cubic, periodic and stoichiometric cells of 177 atoms, with no surface and no hydrogen of their own. A learned potential cooled each from a melt, at 30 K/ps from 1,900 to 700 K, at no pressure. Most compositions were cooled more slowly, but those like this one then tend to crystallise. 1 more of this film's cells was dropped for beginning to crystallise. r²SCAN relaxed the cells to zero pressure, though a cube keeps a shear stress of about 1 GPa, and aged them: it put a vacancy (neutral, and +2) or a proton at each O, or a hydride beside each metal atom, relaxed, undid that and relaxed again, and kept any form that was over 0.04 eV lower with no O–O or metal–metal bond. A wider search can still find lower ones. A sputtered or ALD film isn't made so, and its structure may differ.", "known_errors": "Against PySCF's r²SCAN with all electrons in 11 small molecules, the gradients at In, Ga and Zn were on average 10 to 12% too small with the usual potentials, and 2 to 4% with semicore ones, which free the next s and p shells. With either they were about 4% too small at O, and 3% too large at H. In four cells of amorphous InGaZnO₄, semicore potentials raised In's by 10%, Ga's by 9% and Zn's by 4%. No value here is corrected for that. In five defects' cells with the usual potentials, a cutoff of 600 eV or four k-points moved an element's in r²SCAN by under 1% on average. No larger cell was tried, and no second code has repeated a film.", "lab_check": "Against seven measured couplings of Zn, Ga and O in crystalline oxides and hydroxides, r²SCAN's median miss was 20%, which misses our bar of 15%, LAK's 20% and HSE06's 18%. r²SCAN's were 20 to 26% too small at three Ga, 43% at the one Zn, and up to 17% too large at three O. With semicore potentials, which we tried afterwards, its median miss was 18%. We found none at In or H, or in a film.", "series": "Quadrupole couplings: added H atoms in amorphous In–Ga–Zn oxide (In:Ga:Zn = 10:1:1)", "cell": {"name": "cell 6, site 122", "atoms_with_no_defect": "In60 Ga6 Zn6 O105", "side_Å": 13.31, "film's_density_g/cm³": 6.57}, "charge": "−1", "hydrogen_is": "H on metal", "atoms_within_4_Å_of_the_defect_or_described_below,_by_their_numbers_in_this_cell,_xyz_in_Å": "H 177: 0.00 0.00 0.00; In 57: -1.17 -1.26 0.86; In 38: 1.85 0.91 -0.51; Ga 62: -1.20 0.80 -1.80; O 129: -1.86 -0.88 -1.29; O 152: 0.74 1.86 1.41; O 141: 2.23 -0.75 0.80; Ga 61: -1.06 2.11 1.02; O 148: 0.54 1.55 -2.00; O 78: -2.14 0.67 1.57; In 17: 1.30 0.08 2.53; O 175: -0.15 -2.87 -0.15; O 122: -1.92 2.05 -0.65; O 128: -0.25 -1.38 2.78; In 45: 1.80 -2.74 0.34; In 11: -0.83 -2.62 -2.18; O 84: 1.24 -2.31 -2.61; O 107: 3.32 -0.08 -1.85; O 74: -2.96 -2.23 1.09; O 163: 3.25 2.14 0.39; Zn 69: -3.71 1.41 0.27", "about_this_form": ["This form came from a search for H on metal, which usually isn't the lowest at this charge: in r²SCAN a hydroxyl beside a metal–metal bond is often lower."], "nuclei": [{"nucleus": "²H of atom 177", "is": "an H on metal", "neighbours_(and_how_many_O_each_metal_has)": "In at 1.92 Å (5 O), In at 2.12 Å (5 O); nearest O at 2.42 and 2.45 Å", "C_Q_MHz": {"r²SCAN": 0.043, "LAK": 0.045, "HSE06": 0.044}, "η": {"r²SCAN": 0.24, "LAK": 0.23, "HSE06": 0.23}}, {"nucleus": "¹⁷O of atom 152", "is": "the most changed O within 4 Å", "neighbours_(and_how_many_O_each_metal_has)": "Ga at 1.86 Å (4 O), In at 2.18 Å (5 O), In at 2.41 Å (5 O), In at 2.42 Å (6 O)", "from_the_defect_Å": 2.45, "in_the_perfect_film": "Ga at 1.82 Å (4 O), In at 2.17 Å (5 O), In at 2.25 Å (6 O), In at 2.46 Å (7 O)", "moved_from_there_Å": 0.42, "in_the_perfect_film_in_r²SCAN": {"C_Q_MHz": -2.87, "η": 0.93}, "C_Q_MHz": {"r²SCAN": 3.7, "LAK": 3.53, "HSE06": 3.81}, "η": {"r²SCAN": 0.62, "LAK": 0.63, "HSE06": 0.62}}, {"nucleus": "¹¹⁵In of atom 57", "is": "the nearest metal to an H on metal", "neighbours": "O at 2.05, 2.13, 2.15, 2.28 and 2.29 Å; H at 1.92 Å; nearest metal In at 3.19 Å", "from_the_defect_Å": 1.92, "in_the_perfect_film": "O at 2.07, 2.11, 2.14, 2.23, 2.24 and 2.48 Å; nearest metal In at 3.14 Å", "moved_from_there_Å": 0.29, "in_the_perfect_film_in_r²SCAN": {"C_Q_MHz": 167, "η": 0.32}, "C_Q_MHz": {"r²SCAN": -146, "LAK": -146, "HSE06": -151}, "η": {"r²SCAN": 0.7, "LAK": 0.69, "HSE06": 0.71}}], "other_atoms_within_4_Å": {"columns": "the atom (and its neighbours), its distance from the defect in Å, C_Q in MHz in the perfect film in r²SCAN, the same here in r²SCAN, LAK and HSE06, and η here in r²SCAN", "rows": ["In 38 (5 O and 1 H, was 5 O) 2.12 130 -210 -208 -223 0.60", "Ga 62 (4 O) 2.31 12.2 14.6 14.7 14.9 0.13", "O 129 (In3Ga) 2.42 -2.76 -3.90 -3.74 -4.01 0.89", "O 141 (In3, was In4) 2.48 2.73 4.61 4.32 4.84 0.23", "Ga 61 (4 O) 2.57 15.4 17.0 17.0 17.6 0.50", "O 148 (In2Ga) 2.59 4.54 4.63 4.33 4.83 0.09", "O 78 (In2GaZn, was In3Ga) 2.74 3.38 1.93 -1.75 2.07 0.96", "In 17 (5 O, was 7 O) 2.84 -198 210 207 225 0.51", "O 175 (In3) 2.88 4.24 4.86 4.49 5.04 0.73", "O 122 (Ga2Zn) 2.88 4.59 3.76 3.57 3.85 0.76", "O 128 (In2Zn2) 3.11 -2.08 2.93 -2.74 3.14 0.95", "In 45 (4 O) 3.30 -232 -255 -252 -272 0.40", "In 11 (6 O) 3.50 91 111 109 119 0.63", "O 84 (In3) 3.70 -3.59 -3.47 -3.16 -3.71 0.74", "O 107 (In3Ga) 3.81 2.34 -2.26 -2.18 -2.31 0.44", "O 74 (In3) 3.86 4.86 5.19 4.69 5.52 0.49", "O 163 (In3Zn) 3.91 -2.74 -2.59 -2.45 -2.74 0.79", "Zn 69 (5 O, was 4 O) 3.98 25.0 23.2 23.6 23.4 0.58"]}, "run_times": ["r²SCAN ground state, with core levels and field gradients, in VASP, 2 runs (177 to 178 atoms): 420 to 793 s each on 16 vCPUs (AMD EPYC).", "LAK ground state, with core levels and field gradients, in VASP (178 atoms): 637 s on 16 vCPUs (Intel Xeon).", "HSE06 ground state, with core levels and field gradients, in VASP (178 atoms): 2,547 s on 16 vCPUs (Intel Xeon)."]}